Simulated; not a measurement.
{"formula": "Y4CuZn2Ga", "space_group": "R-3m", "property": "optical response and colour of a metal", "method": {"name": "r²SCAN", "program": "dft", "known_error": "In our tests on 21 metals, its reflectance near 633 nm missed the measured one by 4 percentage points in the median, but by 19 to 28 in copper, TiN and AuAl₂, and in an earlier test by 38 in VN."}, "notes": ["The spectrum is that of independent particles, without local fields or spin–orbit coupling. The free electrons' damping isn't calculated, but taken as 0.1 eV. The transitions between bands are smeared by 0.1 eV, and their lifetimes, which would smooth peaks and dips, are left out.", "A reflectance is a flat surface's at normal incidence, and the colour is that of its mirror reflection in daylight. They and ε are means over polarisations. The film is free-standing and has that mean ε, and the sunlight is AM1.5G. The sphere is far smaller than the wavelength, and a value for a range is a mean over photon energy.", "The lowest plasmon is taken as the first energy at which ε₁ rises through zero with an ε₂ under 2, or under 5 if that zero is sharp. The strongest peak of energy loss can lie far higher. Over 8 eV ε₁ often grazes zero, so the plasmon can be many eV wide, and another zero could have counted. Its energy hasn't been tested against measurement."], "values": {"unscreened_plasma_energy_of_free_electrons_eV": 3.81, "polarisation_of_plasmon_and_onset": "none, as they are those of the mean ε", "lowest_plasmon_eV": 12.95, "interband_onset_eV": null, "reflectance_percent": {"450 nm": 48, "550 nm": 48, "633 nm": 48, "650 nm": 48}, "permittivity_at_633_nm": {"ε1": 3.5, "ε2": 17}, "interband_ε2": {"0.5 eV": 28, "0.75 eV": 12, "1 eV": 9.0, "1.25 eV": 14, "1.5 eV": 19, "2 eV": 17, "3 eV": 15, "5 eV": 6.5}, "colour_CIELAB": {"L*": 75, "a*": 0, "b*": 0, "C*": 1}, "sunlight_absorbed_by_an_opaque_piece_percent": 48, "daylight_through_a_10_nm_film_percent": 26, "width_of_hyperbolic_range_eV": 0.0, "absorption_of_a_small_sphere_in_water_um2_per_um3": {"400 to 700 nm": 15, "700 to 1350 nm": 7.5}, "mean_interband_ε2_from_800_to_2500_nm": 14}, "structure": {"cell": {"a": 5.01, "c": 24.564}, "sites": [["Y", "6c", 0, 0, 0.1229], ["Y", "6c", 0, 0, 0.373], ["Cu", "3a", 0, 0, 0], ["Zn", "6c", 0, 0, 0.2502], ["Ga", "3b", 0, 0, 0.5]], "relaxed_in": "r²SCAN", "starting_structure": "a calculated one from the Alexandria database"}, "ground_state": {"method": "r²SCAN", "program": "dft", "energy_above_hull_meV_per_atom": 36, "magnetic_order": "none"}, "notes_on_the_results": {"notes": ["The free electrons' plasma energy is 3.81 eV (3.8 across c and 3.9 along c). The mean ε₁ first rises through zero at 1.05 eV, but with an ε₂ of 11 that is too damped to count as a plasmon. The lowest zero that is sharp, or has little loss, is the plasmon at 12.95 eV.", "Up to 8 eV, the mean ε₂ of the transitions between bands has a local peak of 19 at 1.6 eV. It is already over 1 at 0.3 eV, the lowest energy that is looked at, so no onset is given. A clear window, in which it stays under 1 just above the plasmon, is looked for only where the plasmon lies under 5 eV.", "At 633 nm, depending on the polarisation, it reflects 49% across c and 47% along c, a contrast of 2 points.", "Between 0.5 and 5 eV, a small sphere of it in water absorbs with its most prominent peak at 1.01 eV, where its cross-section for each volume is 10 μm² per μm³ and ε is −3.9 + 10i for the polarisation that absorbs most. By 5 eV that cross-section has risen further, to 81. The sphere's plasmon needs ε₁ near −3.5 and a small ε₂.", "From 2.83 eV to 2.92 eV, ε₁ is negative for one polarisation and positive for another, and that is the widest of several such stretches. But to count as hyperbolic it has to be larger in size than ε₂ in both, and no such range is 0.05 eV wide. Within that stretch it comes nearest at 2.88 eV, where ε is 0.44 + 16i across c and −0.46 + 15i along c."]}, "run_times": {"this_property": ["r²SCAN single point with independent-particle optics (8 atoms, 392 k-points, 122 bands, k·p interpolation between the k-points): 70 s on 4 vCPUs (AMD EPYC)."]}}